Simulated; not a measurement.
{"formula": "CaCoP2O7", "space_group": "P-1", "property": "electric field gradients and quadrupole couplings", "method": {"name": "r²SCAN+U (U = 2.3 eV on Co)", "program": "dft", "known_error": "In our tests on 74 crystals, none a known magnet or with a U, 83 quadrupole couplings lay typically 10% from the measured ones, but small ones can be far off, and in four salts with nearly degenerate d orbitals Fe's Mössbauer splittings were mostly 1.6 to 3 times too large."}, "notes": ["The gradients are for atoms at rest. Vzz is the tensor's principal value of largest size. A coupling is the size of eQVzz/h, for the isotope's tabulated quadrupole moment Q (Stone, IAEA, INDC(NDS)-0833, 2021). A site's number counts its element's sites in the structure's order.", "The gradients are those of the magnetic state, whose order, uneven filling of the orbitals or slight distortion can give a site a gradient or an asymmetry that the structure's symmetry forbids. Where it makes a site's atoms differ, the largest is given. An NQR line leaves out the hyperfine field of that order, which would split it.", "The remaining notes are on the crystal's structure and ground state.", "In our tests on oxides, the gap in r²SCAN with a U missed measured ones by 0.5 eV on average, and was about as often too wide as too narrow.", "r²SCAN+U can choose the wrong magnetic order, or give one to a crystal that really has none."], "caution": "The crystal's structure or ground state is in some doubt; see the notes after the results.", "values": {"sites": {"Ca": {"Vzz_1e21_V_per_m2": 3.52, "asymmetry": 0.34, "isotope": "43Ca", "quadrupole_coupling_size_MHz": 3.47, "highest_NQR_line_MHz": 0.736}, "Co": {"Vzz_1e21_V_per_m2": 8.85, "asymmetry": 0.51, "Vzz_axis": "at 53° to its shortest bond (to O)", "isotope": "59Co", "quadrupole_coupling_size_MHz": 89.9, "highest_NQR_line_MHz": 18.7}, "P1": {"Vzz_1e21_V_per_m2": 4.53, "asymmetry": 0.46}, "P2": {"Vzz_1e21_V_per_m2": 6.68, "asymmetry": 0.31}, "O1": {"Vzz_1e21_V_per_m2": 7.76, "asymmetry": 0.54, "isotope": "17O", "quadrupole_coupling_size_MHz": 4.8, "highest_NQR_line_MHz": 1.37}, "O2": {"Vzz_1e21_V_per_m2": 8.35, "asymmetry": 0.4, "isotope": "17O", "quadrupole_coupling_size_MHz": 5.17, "highest_NQR_line_MHz": 1.51}, "O3": {"Vzz_1e21_V_per_m2": 8.87, "asymmetry": 0.46, "isotope": "17O", "quadrupole_coupling_size_MHz": 5.49, "highest_NQR_line_MHz": 1.59}, "O4": {"Vzz_1e21_V_per_m2": 8.98, "asymmetry": 0.37, "isotope": "17O", "quadrupole_coupling_size_MHz": 5.56, "highest_NQR_line_MHz": 1.63}, "O5": {"Vzz_1e21_V_per_m2": 8.13, "asymmetry": 0.26, "isotope": "17O", "quadrupole_coupling_size_MHz": 5.04, "highest_NQR_line_MHz": 1.49}, "O6": {"Vzz_1e21_V_per_m2": 8.76, "asymmetry": 0.68, "isotope": "17O", "quadrupole_coupling_size_MHz": 5.42, "highest_NQR_line_MHz": 1.51}, "O7": {"Vzz_1e21_V_per_m2": 13.0, "asymmetry": 0.39, "isotope": "17O", "quadrupole_coupling_size_MHz": 8.03, "highest_NQR_line_MHz": 2.34}}}, "structure": {"cell": {"a": 6.564, "b": 6.544, "c": 6.463, "alpha": 96.83, "beta": 87.56, "gamma": 114.02}, "sites": [["Ca", "2i", 0.1915, 0.2367, 0.3695], ["Co", "2i", 0.225, 0.6, 0.8505], ["P", "2i", 0.2544, 0.7334, 0.3585], ["P", "2i", 0.3251, 0.1383, 0.873], ["O", "2i", 0.1326, 0.5526, 0.1777], ["O", "2i", 0.1383, 0.8821, 0.4383], ["O", "2i", 0.1508, 0.8992, 0.8786], ["O", "2i", 0.2565, 0.2929, 0.7643], ["O", "2i", 0.3026, 0.6132, 0.5267], ["O", "2i", 0.4328, 0.2485, 0.0856], ["O", "2i", 0.4821, 0.8991, 0.2699]], "relaxed_in": "r²SCAN+U (U = 2.3 eV on Co)", "starting_structure": "a calculated one from the Materials Project"}, "ground_state": {"method": "r²SCAN+U", "program": "dft", "energy_above_hull_meV_per_atom": 5, "magnetic_order": "antiferromagnetic"}, "notes_on_the_results": {"notes": ["By Löwdin's projections, Co's d orbitals hold 7.19 electrons, and dxy + dx²−y² − (dxz + dyz)/2 − dz² is +0.32, with z along the axis of Vzz. These counts move charge from anions to cations, so they compare only between sites with like neighbours, and to about 0.03 electron. A positive imbalance makes Vzz more positive, but uneven p orbitals, which aren't counted, often outweigh it.", "The remaining notes are on the crystal's structure and ground state.", "The crystal's relaxation moved far from the starting structure.", "The crystal lies 5 meV per atom above another structure of this formula, one built by analogy with a form of CaCuP₂O₇, in space group P2_1/c.", "The electrons with a U may settle in several states, and this is the lowest that a search found in this cell."]}, "run_times": {"this_property": ["r²SCAN+U single point with electric field gradients (44 atoms, 90 k-points, spin-polarised): 74 s on 16 vCPUs (Intel Xeon).", "r²SCAN+U single point (44 atoms, 90 k-points, spin-polarised): 2.4 min on 16 vCPUs (Intel Xeon).", "Together these used 58 vCPU-minutes."]}}